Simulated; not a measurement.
{"formula": "MoAuAl2", "space_group": "P4/mmm", "property": "plasma frequency and Fermi velocity", "method": {"name": "r²SCAN", "program": "The DFT code and BoltzTraP2 26.3.1", "known_error": "In our tests on 28 metals, its plasma frequencies missed the measured ones by 13% in the median and were mostly too high, most of all in the magnets Fe and FeSn, at 1.7 and 2.6 times the measured."}, "notes": ["BoltzTraP2 interpolated the bands from 1008 irreducible k-points. The sums over the Fermi surface are at 300 K, without spin–orbit coupling. The plasma frequency is Drude's, unscreened. All electrons are taken to have one mean free path λ, which isn't calculated. Correlations that make electrons heavier are left out.", "These are the figures of the magnetic order that is given, and can change much with that order.", "The remaining notes are on the crystal's structure and ground state.", "r²SCAN can give a metal moments that are too large, or that the real one lacks, and can choose the wrong order."], "values": {"plasma_frequency_eV": 4.36, "rms_fermi_velocity_1e5_m_per_s": 6.62, "resistivity_times_mean_free_path_1e-16_ohm_m2": 19.0, "lowest_plasma_frequency_eV": 4.25, "highest_plasma_frequency_eV": 4.56, "resistivity_times_mean_free_path_along_best_axis_1e-16_ohm_m2": 18.9, "resistivity_times_mean_free_path_along_worst_axis_1e-16_ohm_m2": 19.2}, "structure": {"cell": {"a": 4.17, "c": 3.503}, "sites": [["Mo", "1a", 0, 0, 0], ["Au", "1c", 0.5, 0.5, 0], ["Al", "2e", 0, 0.5, 0.5]], "relaxed_in": "r²SCAN", "starting_structure": "a calculated one from the Alexandria database"}, "ground_state": {"method": "r²SCAN", "program": "dft", "energy_above_hull_meV_per_atom": 58, "magnetic_order": "antiferromagnetic"}, "notes_on_the_results": {"notes": ["The plasma frequency is 4.25 eV in the ab plane and 4.56 along c, with a root mean square of 4.36. On their own k-mesh, these sums have 0.25 states per eV and atom at the Fermi level.", "The resistivity times λ is 18.9 × 10⁻¹⁶ Ω m² in the ab plane and 19.2 along c, with a harmonic mean of 19.0."]}, "run_times": {"this_property": ["r²SCAN single point with band energies, 8 runs (8 atoms, 1,694 k-points, spin-polarised): from 10 s (bands at 72 k-points) to 31 s (bands at 504 k-points) on 16 vCPUs (Intel Xeon), summing to 2.8 min.", "BoltzTraP2, band interpolation and Boltzmann transport, 4 runs (8 atoms, 10 bands): from 11 s (72 irreducible k-points) to 22 s (1,008 irreducible k-points) on 4 vCPUs (AMD EPYC), summing to 67 s.", "Together these used 50 vCPU-minutes."]}}